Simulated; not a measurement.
{"formula": "CsBi2Cl8", "space_group": "Cmmm", "property": "relaxed structure and formation energy", "method": {"name": "r²SCAN+rVV10", "program": "dft"}, "notes": ["A learned potential took the relaxation's first steps, and DFT finished it. No distortion of lower symmetry was looked for, except any that an order of spins or orbitals brings, so the crystal may be unstable against one.", "The values with spin–orbit coupling rest on a further run, with no atom moved. All the others leave it out. In our tests on four compounds of Pb, formation energies lay 0.12 eV per atom below measured enthalpies on average without the coupling, and 0.03 below with it.", "The hull is built from a list of measured and predicted phases of these elements, in the same method. Most of those were relaxed by a learned potential and then loosely by DFT, which in a few left the potential's cell as it was.", "Without spin–orbit coupling, which lowers free atoms of Tl, Pb, Bi and Po, the cohesive energy is too high.", "The states at the Fermi level are averaged over about 0.1 eV.", "A label such as Cl1 counts that element's sites, in the structure's order.", "The formation energy is relative to bcc Cs, rhombohedral Bi and Cl₂ molecules.", "Our list of phases has no other structure of this formula, so none was compared."], "caution": "Some of these results are doubtful; see the notes after them.", "values": {"formation_energy_eV_per_atom": -1.349, "energy_above_hull_meV_per_atom": 40, "cohesive_energy_eV_per_atom": 2.84, "band_gap_eV": 0.0, "states_at_fermi_level_per_eV_per_atom": 0.04, "unenhanced_sommerfeld_coefficient_mJ_per_K2_per_mol_of_atoms": 0.1, "density_g_per_cm3": 4.44, "volume_Å3_per_atom": 28.36, "magnetic_order": "none", "formation_energy_with_spin_orbit_eV_per_atom": -1.267, "band_gap_with_spin_orbit_eV": 0.0, "states_at_fermi_level_with_spin_orbit_per_eV_per_atom": 0.04, "dimensions_of_bonding": 3, "is_polar": false, "nearest_neighbours_Å": {"Cl–Cl": 2.62, "Bi–Cl": 2.72, "Cs–Cl": 3.54}, "neighbours": {"Cs": "10 Cl (2 at 3.54 and 8 at 3.63 Å)", "Bi": "8 Cl at 2.72 to 3.07 Å [distorted BiCl₈ triangular dodecahedron]", "Cl1": "2 Bi at 2.72 Å (156° apart) and 1 Cs at 3.54 Å", "Cl2": "2 Cl at 2.62 and 2.71 Å (180° apart) and 2 Bi at 3.07 Å", "Cl3": "2 Bi at 2.77 and 2.80 Å (107° apart) and 2 Cs at 3.63 Å"}, "lowest_mixture_of_other_formulas": [{"formula": "CsBi2Cl7", "space_group": "Pnma", "share_of_atoms": 0.909, "formation_energy_eV_per_atom": -1.507, "structure_is_by_analogy": true}, {"formula": "Cl2", "space_group": "Cmce", "share_of_atoms": 0.091, "formation_energy_eV_per_atom": -0.207, "structure_is_from": "the Materials Project"}], "energy_above_that_mixture_meV_per_atom": 40}, "structure": {"cell": {"a": 8.528, "b": 13.736, "c": 5.326}, "sites": [["Cs", "2a", 0, 0, 0], ["Bi", "4j", 0, 0.2991, 0.5], ["Cl", "4i", 0, 0.258, 0], ["Cl", "4l", 0, 0.5, 0.2458], ["Cl", "8q", 0.189, 0.1354, 0.5]], "relaxed_in": "r²SCAN+rVV10", "before_relaxation": {"source": "a calculated one from the Alexandria database", "space_group": "Cmmm", "cell": {"a": 8.682, "b": 14.128, "c": 5.375}, "sites": [["Cs", "2a", 0, 0, 0], ["Bi", "4j", 0, 0.2986, 0.5], ["Cl", "4i", 0, 0.2584, 0], ["Cl", "4l", 0, 0.5, 0.2474], ["Cl", "8q", 0.1886, 0.1391, 0.5]]}}, "notes_on_the_results": {"notes": ["Through its 8 Cl, Bi shares edges with 3 Bi, and corners with 2 Bi. That count leaves out Cs.", "The relaxed crystal is itself among the listed phases, one from Alexandria.", "No moments survive from a start with parallel spins. The first, coarse run had moments, which died in the relaxation.", "Its Fermi level lies about 1.3 eV below a gap of about 0.6 eV, with 1 hole between them for every 11 atoms.", "By the formula's charges, its Bi has a partly filled s shell, so in the real crystal those ions may split into two valences and open a gap. In our tests BaBiO₃, SrBiO₃ and BiO₂ were metals with one Bi site, but had gaps in lower forms with two."], "on_the_method": {"known_error": "On compounds with a large volume per atom in our tests, it missed measured formation enthalpies by 0.06 eV per atom and volumes by 1.7% on average. Its competing phases and elements may have used any of our builds. Put on one zero, their energies agreed within 0.13 meV per atom in nine of ten, but about one magnetic run in fifty ended in another state."}}, "run_times": {"relaxation_and_ground_state": ["The learned potential PET-MAD, first guess at the structure, which DFT may not use (11 atoms): 14 s on 4 vCPUs (AMD EPYC).", "r²SCAN+rVV10 single point, 2 runs (11 atoms): 15 s (96 k-points, light settings) and 17 s (32 k-points, spin-polarised) on 4 vCPUs (Intel Xeon).", "r²SCAN+rVV10 single point (11 atoms, 96 k-points, spin-polarised, light settings): 7 s on 16 vCPUs (Intel Xeon).", "r²SCAN+rVV10 relaxation, 3 runs (11 atoms): from 16 s to 32 s (both of those: 120 k-points, spin-polarised, 7 steps) on 16 vCPUs (Intel Xeon), summing to 69 s.", "r²SCAN+rVV10 single point with band energies (11 atoms, 160 k-points, bands at 142 k-points): 17 s on 16 vCPUs (Intel Xeon).", "r²SCAN+rVV10 single point with density of states (11 atoms, 90 k-points, 720-point k-mesh for the density of states): 10 s on 16 vCPUs (Intel Xeon).", "r²SCAN+rVV10+SOC single point with density of states (11 atoms, 90 k-points, 720-point k-mesh for the density of states): 58 s on 16 vCPUs (Intel Xeon).", "Together these used 46 vCPU-minutes."]}}